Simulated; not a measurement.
{"material": "amorphous As₄₁Ge₂₈Te₂₄Se₇", "family": "selector and phase-change alloys", "design": {"base": "As", "second": "Ge", "second_percent": 28, "third": "Se", "third_percent": 7, "fourth": "Te", "fourth_percent": 24}, "nominal_atomic_percent": {"As": 41.0, "Ge": 28.0, "Se": 7.0, "Te": 24.0}, "method": "One cell of this glass, which learned potentials quenched from the melt and DFT then relaxed. One cell's values scatter about the glass's. The melts were cooled under a load, which was chosen to bring six trial glasses near their measured densities. So fast a quench leaves more disorder than a real glass has, and the composition may really crystallise or unmix. VASP then calculated the cells in r²SCAN+rVV10 at one k-point, without spin. A cell counts as relaxed if no force is over 0.15 eV/Å. A learned potential proposes how the ions follow a strain or a field, and directions in which it slides are pinned. That can leave one cell's modulus a fifth too high. The moduli are Voigt's averages, an upper bound. Neighbours are counted within 0.4 Å of the sum of their covalent radii but not across four-membered rings, and their means are over the atoms. The mean bond length averages each kind of bond's median. The formation energy is from the elements' crystals and molecules, whose runs had their own cutoff and k-meshes, with no correction. The electrons' responses are plain r²SCAN's. The spectrum is of independent electrons on a finer mesh, with the empty bands raised by HSE06's shift. Tauc's line is fitted where α is 100,000 to 400,000 per cm. The index is at 1550 nm, from that spectrum alone. The index leaves out the defects' absorption, below the Tauc gap or under 0.25 eV in r²SCAN. A nearly gapless cell's index can be a fifth from the others'.", "check_against_measurements": {"summary": "Against measurements on chalcogenide films and glasses, this method's mean error, and its root-mean-square error in a change, were: density 3% low and 4% (32 cases, and 1 with no value); Young's modulus 14% low and 20% (32 cases); index 7% high and 11% (18 cases); dielectric constant κ 4% high and 24% (8 cases, and 2 with no value); Tauc gap 22% low and 29% (27 cases). Over amorphous materials of all sorts, they were 1% high and 2% for 50 bond lengths, and 1% high and 13% for 53 coordination numbers. Between like materials the Tauc gap did no better than predicting no change. There were too few cases to judge dielectric constant κ. No formation energy or thermal conductivity was compared.", "properties": {"density": {"bar": "met", "least_change_taken_as_resolved": "10%"}, "Young's modulus": {"bar": "missed, with an error in a change of 20%, against a bar of 13% and 44% for predicting no change", "least_change_taken_as_resolved": "22%"}, "refractive index": {"bar": "missed, with an error in a change of 11%, against a bar of 3.5% and 22% for predicting no change", "least_change_taken_as_resolved": "13%"}, "mean bond length": {"bar": "missed, with an error in a change of 2.7% among films, against a bar of 2% and 22% for predicting no change", "least_change_taken_as_resolved": "4%"}, "mean coordination number": {"bar": "missed, with an error in a change of 13% (15% among films), against a bar of 10% and 69% for predicting no change", "least_change_taken_as_resolved": "17%"}}, "failed": {"Tauc gap, between like materials": "an error in a change of 29%, against a bar of 9% and 24% for predicting no change"}}, "atoms_in_the_cell": {"As": 42, "Ge": 29, "Se": 7, "Te": 25}, "density_g_per_cm3": 5.054, "youngs_modulus_gpa": 28.629, "mean_coordination": 2.932, "mean_bond_length_angstrom": 2.533, "formation_energy_ev_per_atom": 0.057, "bulk_modulus_gpa": 21.822, "shear_modulus_gpa": 11.172, "failures": [], "structure_from_the_learned_potential": {"cubic_cell_side_angstrom": 14.33, "positions_angstrom": {"As": [[11.878, 6.615, 0.538], [3.946, 5.951, 7.755], [1.869, 10.046, 2.227], [2.829, 13.778, 1.642], [3.79, 6.777, 0.031], [11.841, 0.141, 8.604], [10.798, 4.532, 14.157], [13.105, 3.186, 7.4], [5.469, 8.909, 11.735], [2.193, 0.915, 3.537], [5.225, 1.848, 4.498], [3.989, 10.616, 1.081], [12.488, 4.5, 1.66], [0.421, 1.963, 6.059], [11.489, 14.259, 12.064], [0.443, 2.483, 2.811], [13.47, 6.632, 8.962], [7.53, 2.356, 5.13], [1.854, 4.131, 9.141], [12.156, 12.67, 10.269], [3.957, 5.28, 12.396], [1.441, 9.687, 12.557], [0.892, 10.328, 5.825], [1.653, 7.983, 5.802], [0.357, 5.145, 7.412], [1.918, 0.636, 13.99], [10.547, 7.635, 2.343], [8.915, 10.664, 9.47], [3.774, 8.322, 7.008], [0.277, 8.921, 0.196], [10.802, 1.079, 5.579], [13.003, 1.12, 1.711], [1.43, 12.199, 12.841], [4.205, 1.354, 13.243], [10.774, 4.088, 3.487], [8.267, 6.72, 2.077], [5.077, 0.102, 0.874], [4.669, 6.84, 10.608], [2.295, 9.218, 8.846], [11.951, 13.366, 6.365], [0.041, 13.89, 6.534], [2.443, 11.476, 4.358]], "Ge": [[12.003, 8.98, 5.892], [10.755, 10.65, 13.177], [14.064, 3.029, 9.645], [2.389, 7.95, 3.472], [2.546, 2.706, 7.262], [6.398, 4.955, 12.723], [4.117, 10.249, 10.2], [3.221, 12.321, 11.14], [5.703, 9.491, 2.516], [8.754, 11.272, 11.815], [3.686, 9.046, 13.467], [6.967, 9.107, 9.045], [6.321, 5.234, 7.641], [9.192, 4.513, 1.671], [0.873, 13.35, 4.277], [8.538, 0.056, 5.319], [8.345, 8.381, 6.988], [10.896, 9.223, 9.633], [9.39, 0.236, 8.905], [10.595, 5.191, 6.307], [7.593, 12.767, 3.504], [6.662, 2.763, 7.394], [0.179, 13.209, 10.874], [7.619, 2.711, 1.211], [7.553, 9.603, 0.793], [5.382, 2.162, 2.099], [11.054, 1.664, 3.179], [1.73, 2.841, 0.764], [1.358, 6.723, 0.368]], "Se": [[13.448, 9.924, 4.22], [11.957, 12.653, 13.778], [7.973, 13.397, 7.463], [5.582, 11.121, 8.567], [3.835, 3.868, 1.439], [0.972, 6.228, 2.665], [12.286, 6.667, 5.328]], "Te": [[12.533, 4.892, 10.688], [6.333, 10.518, 4.789], [10.05, 6.972, 8.542], [10.152, 10.144, 1.447], [7.485, 2.583, 12.954], [3.468, 4.536, 5.56], [0.101, 1.404, 11.681], [8.853, 13.894, 11.503], [12.069, 8.775, 11.964], [5.236, 13.564, 4.448], [4.582, 1.264, 8.087], [0.497, 4.509, 13.494], [12.881, 10.057, 8.15], [5.153, 13.98, 11.482], [1.398, 7.212, 10.308], [7.72, 7.276, 13.854], [8.677, 2.723, 9.083], [9.133, 0.64, 1.64], [7.841, 6.162, 5.603], [7.116, 5.803, 10.273], [13.272, 12.967, 2.58], [9.659, 9.904, 5.301], [4.879, 7.147, 3.333], [1.947, 13.063, 8.992], [6.796, 11.54, 13.557]]}}, "structure_relaxed_by_dft": {"cubic_cell_side_angstrom": 14.352, "positions_angstrom": {"As": [[11.901, 6.554, 0.296], [3.891, 5.953, 7.818], [1.85, 10.14, 2.282], [2.818, 13.786, 1.674], [3.741, 6.808, 14.313], [11.82, 0.084, 8.588], [10.778, 4.444, 14.079], [13.043, 3.221, 7.42], [5.494, 9.0, 11.835], [2.239, 0.897, 3.598], [5.189, 1.848, 4.524], [3.979, 10.668, 1.141], [12.521, 4.515, 1.537], [0.296, 2.012, 6.035], [11.563, 14.25, 12.001], [0.496, 2.472, 2.903], [13.49, 6.655, 9.06], [7.503, 2.382, 5.144], [1.797, 4.096, 9.168], [12.151, 12.598, 10.204], [3.906, 5.336, 12.334], [1.456, 9.707, 12.501], [0.864, 10.278, 5.863], [1.699, 7.939, 5.801], [0.3, 5.155, 7.444], [1.886, 0.682, 14.097], [10.689, 7.567, 2.214], [8.944, 10.709, 9.494], [3.824, 8.324, 7.018], [0.285, 8.981, 0.197], [10.844, 1.141, 5.584], [13.096, 1.099, 1.762], [1.423, 12.195, 12.775], [4.151, 1.376, 13.295], [10.79, 4.154, 3.475], [8.333, 6.765, 2.02], [5.071, 0.117, 0.905], [4.773, 6.932, 10.671], [2.328, 9.22, 8.824], [11.931, 13.39, 6.302], [14.317, 13.995, 6.637], [2.519, 11.51, 4.593]], "Ge": [[12.019, 8.968, 5.819], [10.802, 10.671, 13.183], [14.037, 2.962, 9.657], [2.413, 7.985, 3.448], [2.473, 2.685, 7.261], [6.336, 4.93, 12.869], [4.13, 10.251, 10.217], [3.22, 12.34, 11.088], [5.742, 9.547, 2.559], [8.749, 11.29, 11.87], [3.656, 9.124, 13.526], [6.983, 9.168, 9.021], [6.263, 5.175, 7.768], [9.22, 4.509, 1.642], [0.926, 13.352, 4.44], [8.586, 0.11, 5.288], [8.326, 8.432, 6.974], [10.931, 9.269, 9.573], [9.364, 0.163, 8.881], [10.582, 5.154, 6.274], [7.665, 12.788, 3.511], [6.623, 2.725, 7.424], [0.184, 13.13, 10.743], [7.634, 2.68, 1.262], [7.64, 9.695, 0.884], [5.38, 2.186, 2.137], [11.129, 1.697, 3.193], [1.782, 2.892, 0.833], [1.322, 6.788, 0.362]], "Se": [[13.505, 9.833, 4.141], [11.927, 12.719, 13.803], [7.982, 13.37, 7.381], [5.589, 11.169, 8.571], [3.911, 3.94, 1.382], [0.989, 6.246, 2.666], [12.313, 6.64, 5.338]], "Te": [[12.581, 4.874, 10.75], [6.329, 10.55, 4.858], [10.03, 7.035, 8.541], [10.362, 10.114, 1.452], [7.344, 2.484, 13.017], [3.497, 4.555, 5.619], [0.085, 1.276, 11.642], [8.895, 13.907, 11.496], [12.141, 8.852, 11.9], [5.265, 13.57, 4.415], [4.53, 1.254, 8.151], [0.459, 4.514, 13.573], [12.898, 10.127, 8.05], [5.138, 13.982, 11.554], [1.459, 7.176, 10.278], [7.653, 7.417, 13.905], [8.697, 2.679, 9.042], [9.197, 0.61, 1.687], [7.741, 6.146, 5.727], [7.156, 5.775, 10.391], [13.325, 13.017, 2.718], [9.675, 9.886, 5.221], [4.92, 7.197, 3.33], [1.977, 12.997, 8.843], [6.891, 11.685, 13.688]]}}, "run_times": ["melt and quench on a learned NEP in LAMMPS, and an anneal on PET-MAD-S 1.6, 6 runs (97 to 103 atoms): 899 to 1,317 s each on 4 vCPUs (AMD EPYC).", "r²SCAN+rVV10 relaxation in VASP, 6 runs (97 to 103 atoms): 510 to 1,717 s each on 16 vCPUs (AMD EPYC).", "r²SCAN response to a field in VASP, 3 runs (97 to 103 atoms): 1,983 to 5,047 s each on 16 vCPUs (AMD EPYC, Intel Xeon).", "r²SCAN+rVV10 force constants in VASP (97 atoms): 632 s on 16 vCPUs (AMD EPYC).", "r²SCAN+rVV10 elastic constants in VASP, 6 runs (97 to 103 atoms): 623 to 1,215 s each on 16 vCPUs (AMD EPYC, Intel Xeon).", "HSE06 levels in VASP, 4 runs (97 to 103 atoms): 201 to 217 s each on 16 vCPUs (AMD EPYC, Intel Xeon).", "r²SCAN optical spectrum in VASP, 4 runs (97 to 103 atoms): 295 to 524 s each on 16 vCPUs (AMD EPYC, Intel Xeon).", "r²SCAN response to a field in VASP, with no result: 3,492 s on 16 vCPUs (Intel Xeon)."]}